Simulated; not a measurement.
{"material": "amorphous Al₇₆Ta₂₄ oxide", "family": "amorphous high-κ oxides", "design": {"base": "Al", "second": "Ta", "second_percent": 24, "third": null, "third_percent": 0, "fourth": null, "fourth_percent": 0, "nitrogen": 0}, "nominal_atomic_percent": {"Al": 27.74, "O": 63.5, "Ta": 8.76}, "method": "One cell of this glass, which learned potentials quenched from the melt and DFT then relaxed. One cell's values scatter about the glass's. Springs kept the hot anions from pairing. So fast a quench leaves more disorder than a real glass has, and the composition may really crystallise or unmix. VASP then calculated the cells in r²SCAN+rVV10 at one k-point, without spin. A cell counts as relaxed if no force is over 0.15 eV/Å. A learned potential proposes how the ions follow a strain or a field, and directions in which it slides are pinned. That can leave one cell's modulus a fifth too high. The moduli are Voigt's averages, an upper bound. Neighbours are counted within 1.32 times the cation's usual distance to its three nearest anions, and their means are over the cations. The mean bond length averages each kind of bond's median. The formation energy is from the elements' crystals and molecules, whose runs had their own cutoff and k-meshes, with no correction. The electrons' responses are plain r²SCAN's. The spectrum is of independent electrons on a finer mesh, with the empty bands raised by HSE06's shift. Tauc's line is fitted where α is 30,000 to 200,000 per cm, and no gap is given where it ends well below the cells' lowest transitions. The index is at 633 nm, from ε∞ in a finite field, with that spectrum's dispersion.", "check_against_measurements": {"summary": "Against measurements on dense films and bulk glasses of oxides and oxynitrides, this method's mean error, and its root-mean-square error in a change, were: density 1% low and 5% (45 cases); Young's modulus 18% low and 21% (29 cases); index 1% high and 3% (34 cases); dielectric constant κ 3% low and 37% (76 cases); Tauc gap 13% low and 23% (31 cases, and 1 with no value). Over amorphous materials of all sorts, they were 1% high and 2% for 50 bond lengths, and 1% high and 13% for 53 coordination numbers. No formation energy or thermal conductivity was compared.", "properties": {"density": {"bar": "met", "least_change_taken_as_resolved": "12%"}, "Young's modulus": {"bar": "missed, with an error in a change of 21% (23% among films), against a bar of 11% and 64% for predicting no change", "least_change_taken_as_resolved": "26%"}, "refractive index": {"bar": "missed, with an error in a change of 4.1% among films, against a bar of 3.5% and 19% for predicting no change", "least_change_taken_as_resolved": "7%"}, "dielectric constant κ": {"bar": "missed, with an error in a change of 37% (45% among films), against a bar of 15% and 90% for predicting no change", "least_change_taken_as_resolved": "57%"}, "Tauc gap": {"bar": "missed, with an error in a change of 23%, against a bar of 9% and 39% for predicting no change", "least_change_taken_as_resolved": "26%"}, "mean bond length": {"bar": "missed, with an error in a change of 2.7% among films, against a bar of 2% and 22% for predicting no change", "least_change_taken_as_resolved": "4%"}, "mean coordination number": {"bar": "missed, with an error in a change of 13% (15% among films), against a bar of 10% and 69% for predicting no change", "least_change_taken_as_resolved": "17%"}}}, "atoms_in_the_cell": {"Al": 27, "O": 63, "Ta": 9}, "density_g_per_cm3": 4.968, "youngs_modulus_gpa": 153.0, "mean_coordination": 4.972, "mean_bond_length_angstrom": 1.866, "formation_energy_ev_per_atom": -3.164, "static_dielectric_constant": 10.122, "refractive_index": 1.822, "tauc_gap_ev": 5.351, "bulk_modulus_gpa": 125.975, "shear_modulus_gpa": 58.956, "electronic_dielectric_constant": 3.24, "hse06_gap_between_levels_at_gamma_ev": 4.854, "failures": [], "structure_from_the_learned_potential": {"cubic_cell_side_angstrom": 10.414, "positions_angstrom": {"Al": [[10.024, 2.281, 0.772], [1.032, 5.973, 8.671], [2.285, 0.342, 0.866], [9.41, 3.318, 8.595], [1.552, 4.237, 4.687], [7.398, 7.281, 0.607], [2.874, 5.183, 6.83], [9.616, 9.545, 0.13], [2.361, 2.889, 9.134], [9.059, 8.658, 8.042], [5.624, 5.671, 9.081], [9.027, 3.748, 3.577], [2.009, 9.808, 4.333], [6.154, 10.294, 7.618], [9.476, 6.874, 2.912], [4.981, 8.878, 10.33], [8.279, 1.858, 6.008], [6.736, 8.43, 2.995], [6.4, 3.055, 7.791], [10.038, 6.368, 5.344], [0.17, 0.98, 8.109], [8.407, 5.56, 7.776], [0.526, 1.607, 3.343], [3.51, 0.377, 8.364], [6.254, 4.092, 4.96], [3.985, 7.394, 7.946], [9.326, 9.396, 4.773]], "O": [[6.241, 10.39, 3.034], [9.467, 5.41, 3.95], [1.695, 6.344, 10.286], [9.845, 5.082, 8.671], [5.135, 3.266, 1.471], [6.235, 8.54, 1.108], [6.72, 5.666, 0.208], [3.119, 9.001, 8.254], [8.63, 9.304, 2.712], [7.871, 7.042, 2.285], [3.453, 2.183, 7.809], [6.652, 5.709, 5.547], [2.325, 4.678, 3.161], [1.632, 0.285, 7.497], [7.835, 3.208, 4.861], [5.888, 3.794, 9.278], [2.304, 8.825, 2.928], [2.278, 6.847, 7.57], [6.882, 1.685, 1.426], [5.259, 7.585, 3.559], [3.351, 9.127, 0.539], [1.923, 4.406, 8.214], [7.961, 3.877, 7.579], [2.827, 3.596, 5.733], [2.687, 3.75, 0.265], [5.08, 8.011, 6.671], [0.153, 3.987, 1.288], [7.05, 1.424, 7.324], [7.481, 8.457, 4.781], [8.865, 6.764, 6.594], [4.668, 0.384, 6.71], [5.083, 2.206, 4.225], [5.23, 10.23, 9.148], [0.41, 2.331, 9.36], [2.68, 1.129, 9.787], [8.512, 3.04, 10.189], [6.967, 6.429, 8.136], [2.751, 0.959, 4.744], [4.377, 5.58, 7.803], [7.395, 9.022, 7.481], [2.078, 8.602, 5.567], [9.663, 10.149, 8.888], [1.109, 1.489, 1.675], [7.8, 4.146, 2.268], [10.043, 7.801, 4.324], [3.619, 0.806, 1.987], [0.895, 9.371, 0.608], [9.295, 2.172, 2.672], [9.114, 0.61, 0.898], [4.888, 7.328, 9.493], [0.377, 0.029, 4.085], [0.518, 6.788, 1.955], [9.958, 9.301, 6.513], [9.651, 2.094, 7.141], [3.447, 6.054, 5.277], [5.312, 4.718, 3.61], [0.962, 5.413, 5.846], [5.448, 3.309, 6.347], [0.168, 7.655, 8.333], [8.606, 8.155, 10.044], [3.281, 6.472, 1.812], [0.33, 3.072, 4.291], [8.396, 0.624, 4.709]], "Ta": [[1.749, 4.916, 1.296], [6.884, 3.724, 0.751], [4.141, 6.109, 3.596], [3.905, 1.981, 5.857], [6.76, 7.415, 6.231], [2.033, 7.918, 1.351], [1.44, 8.744, 7.26], [5.148, 1.623, 2.448], [8.064, 0.631, 2.625]]}}, "structure_relaxed_by_dft": {"cubic_cell_side_angstrom": 10.4, "positions_angstrom": {"Al": [[10.012, 2.283, 0.773], [1.019, 5.963, 8.655], [2.274, 0.342, 0.862], [9.389, 3.308, 8.586], [1.543, 4.24, 4.688], [7.388, 7.27, 0.614], [2.866, 5.172, 6.833], [9.606, 9.53, 0.145], [2.363, 2.887, 9.127], [9.046, 8.657, 8.044], [5.609, 5.664, 9.073], [9.018, 3.746, 3.568], [2.011, 9.791, 4.323], [6.141, 10.273, 7.603], [9.463, 6.867, 2.907], [4.971, 8.871, 10.313], [8.265, 1.855, 5.997], [6.73, 8.431, 2.993], [6.377, 3.05, 7.778], [10.027, 6.362, 5.339], [0.187, 0.986, 8.091], [8.393, 5.553, 7.769], [0.548, 1.606, 3.346], [3.499, 0.379, 8.346], [6.239, 4.076, 4.93], [3.976, 7.387, 7.933], [9.309, 9.38, 4.769]], "O": [[6.238, 10.358, 3.025], [9.471, 5.402, 3.945], [1.695, 6.328, 10.27], [9.826, 5.07, 8.663], [5.124, 3.24, 1.466], [6.224, 8.529, 1.106], [6.708, 5.661, 0.212], [3.109, 8.993, 8.249], [8.624, 9.274, 2.68], [7.849, 7.021, 2.293], [3.475, 2.197, 7.812], [6.627, 5.697, 5.517], [2.322, 4.694, 3.171], [1.65, 0.299, 7.459], [7.825, 3.199, 4.849], [5.875, 3.79, 9.268], [2.328, 8.794, 2.935], [2.275, 6.843, 7.571], [6.884, 1.691, 1.447], [5.271, 7.573, 3.585], [3.342, 9.124, 0.53], [1.918, 4.401, 8.213], [7.938, 3.872, 7.572], [2.806, 3.59, 5.741], [2.696, 3.737, 0.27], [5.08, 8.02, 6.675], [0.152, 3.985, 1.283], [7.031, 1.422, 7.306], [7.497, 8.466, 4.775], [8.835, 6.75, 6.571], [4.65, 0.379, 6.699], [5.085, 2.207, 4.228], [5.225, 10.219, 9.137], [0.407, 2.333, 9.347], [2.658, 1.123, 9.763], [8.498, 3.029, 10.178], [6.949, 6.421, 8.119], [2.731, 0.973, 4.713], [4.37, 5.572, 7.791], [7.39, 9.014, 7.476], [2.084, 8.586, 5.558], [9.695, 10.128, 8.886], [1.104, 1.485, 1.671], [7.8, 4.158, 2.264], [10.03, 7.79, 4.32], [3.6, 0.788, 1.987], [0.895, 9.364, 0.626], [9.293, 2.172, 2.667], [9.099, 0.619, 0.883], [4.871, 7.317, 9.487], [0.373, 0.014, 4.061], [0.518, 6.781, 1.952], [9.938, 9.296, 6.508], [9.633, 2.087, 7.131], [3.44, 6.037, 5.285], [5.294, 4.71, 3.585], [0.959, 5.409, 5.857], [5.433, 3.313, 6.331], [0.153, 7.626, 8.309], [8.593, 8.15, 10.036], [3.299, 6.461, 1.792], [0.328, 3.068, 4.294], [8.391, 0.621, 4.701]], "Ta": [[1.753, 4.91, 1.292], [6.873, 3.719, 0.75], [4.127, 6.105, 3.6], [3.894, 1.987, 5.855], [6.753, 7.401, 6.207], [2.042, 7.902, 1.343], [1.431, 8.732, 7.248], [5.134, 1.597, 2.454], [8.074, 0.63, 2.62]]}}, "run_times": ["melt and quench on the learned potential PET-MAD-S 1.6 (with VASP's single points, to correct its pressure), 6 runs (98 to 99 atoms): 3,350 to 7,454 s each on 4 vCPUs (AMD EPYC, Intel Xeon).", "r²SCAN+rVV10 relaxation in VASP, 6 runs (98 to 99 atoms): 187 to 640 s each on 16 vCPUs (AMD EPYC, Intel Xeon).", "r²SCAN response to a field in VASP, 4 runs (98 to 99 atoms): 814 to 1,729 s each on 16 vCPUs (AMD EPYC, Intel Xeon).", "r²SCAN+rVV10 force constants in VASP, 4 runs (98 to 99 atoms): 382 to 727 s each on 16 vCPUs (AMD EPYC, Intel Xeon).", "r²SCAN+rVV10 elastic constants in VASP, 6 runs (98 to 99 atoms): 546 to 1,027 s each on 16 vCPUs (AMD EPYC, Intel Xeon).", "HSE06 levels in VASP, 4 runs (98 to 99 atoms): 101 to 215 s each on 16 vCPUs (Intel Xeon).", "r²SCAN optical spectrum in VASP, 4 runs (98 to 99 atoms): 309 to 785 s each on 16 vCPUs (AMD EPYC, Intel Xeon)."]}